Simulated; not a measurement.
{"formula": "Sr2ZnSi2O7", "space_group": "P-42_1m", "property": "phonon spectrum", "method": {"name": "harmonic phonons by finite displacements in r²SCAN", "program": "The DFT code for the forces and phonopy 4.13 for the interpolation, with our own scripts for the force constants and sums", "known_error": "In our tests of r²SCAN on insulators without moments, the highest optical frequency at Γ, without any longitudinal shift, was typically 1.3% from the measured one (91 crystals) and the entropy at 298 K 1.2% (62), with nine in ten within about 6 and 4%, but one soft polar mode was 30% too low."}, "notes": ["The force constants are from frozen waves at 9 distinct wavevectors, on a superlattice that is at least 16 Å across.", "The LO–TO splitting is from Born charges and ε∞ found by perturbation theory with r²SCAN.", "The optical frequencies at Γ are without the shift of the longitudinal modes.", "The sums over the modes are given whether or not the crystal survives to each temperature, and leave out anharmonicity and thermal expansion.", "An instability between the calculated wavevectors could be missed, as could a weak one to a uniform strain.", "The Debye temperature is that of a Debye spectrum with the same mean frequency, and can lie far from the usual one, which rests on the sound waves.", "The dispersion's lines are in the reciprocal axes of the conventional cell, and run from Γ up to the wave that doubles the primitive cell. A point with * is interpolated, which is least sure for the lowest branches, and can make a real mode imaginary. At ζ = 0 the longitudinal modes have their shift for that direction.", "The remaining notes are on the crystal's structure and ground state.", "The gap in r²SCAN is typically 20 to 30% too narrow, by our tests."], "structure": {"cell": {"a": 8.002, "c": 5.169}, "sites": [["Sr", "4e", 0.1655, 0.6655, 0.4931], ["Zn", "2a", 0, 0, 0], ["Si", "4e", 0.3613, 0.8613, 0.0529], ["O", "2c", 0, 0.5, 0.8393], ["O", "4e", 0.3603, 0.8603, 0.7432], ["O", "8f", 0.0799, 0.1903, 0.8012]], "relaxed_in": "r²SCAN", "starting_structure": "a calculated one from the Materials Project"}, "values": {"has_imaginary_modes": false, "highest_frequency_cm-1": 1072, "optical_frequencies_at_gamma_cm-1": [74, 85, 85, 103, 115, 122, 122, 129, 129, 129, 143, 143, 148, 154, 158, 173, 178, 183, 183, 197, 197, 204, 208, 208, 225, 247, 251, 258, 258, 264, 268, 303, 314, 314, 330, 330, 354, 414, 443, 443, 443, 444, 464, 471, 474, 474, 478, 527, 527, 569, 569, 588, 593, 647, 663, 828, 828, 897, 898, 900, 900, 900, 971, 971, 977, 998, 1001, 1008, 1008], "highest_longitudinal_frequency_at_gamma_cm-1": 1072, "frequencies_at_zone_boundary_cm-1": {"X": [60, 60, 67, 67, 93, 93, 107, 107, 112, 112, 128, 128, 140, 140, 143, 143, 161, 161, 167, 167, 173, 173, 203, 203, 223, 223, 228, 228, 242, 242, 258, 258, 264, 264, 317, 317, 320, 320, 334, 334, 430, 430, 449, 449, 463, 463, 473, 473, 497, 497, 522, 522, 566, 566, 595, 595, 655, 655, 836, 836, 894, 894, 901, 901, 949, 949, 992, 992, 998, 998, 1017, 1017], "M": [77, 77, 82, 82, 92, 92, 93, 93, 112, 112, 128, 128, 129, 129, 143, 143, 152, 152, 170, 170, 190, 190, 205, 205, 216, 216, 224, 224, 234, 234, 260, 260, 261, 261, 312, 312, 318, 318, 359, 359, 440, 440, 445, 445, 465, 465, 470, 470, 471, 471, 526, 526, 565, 565, 598, 598, 658, 658, 841, 841, 895, 895, 896, 896, 944, 944, 995, 995, 996, 996, 1018, 1018], "Z": [79, 81, 82, 82, 95, 95, 107, 107, 107, 113, 113, 125, 131, 132, 135, 135, 136, 151, 153, 153, 167, 175, 179, 179, 211, 211, 228, 236, 244, 246, 251, 259, 259, 272, 318, 318, 330, 330, 345, 345, 424, 438, 442, 448, 448, 465, 478, 478, 483, 485, 512, 512, 563, 563, 597, 600, 655, 656, 829, 829, 899, 899, 899, 902, 908, 958, 986, 986, 1008, 1008, 1016, 1069], "R": [80, 80, 86, 86, 96, 96, 106, 106, 117, 117, 122, 122, 127, 127, 134, 134, 146, 146, 158, 158, 170, 170, 195, 195, 198, 198, 233, 233, 238, 238, 247, 247, 265, 265, 316, 316, 330, 330, 343, 343, 440, 440, 449, 449, 468, 468, 471, 471, 480, 480, 509, 509, 563, 563, 597, 597, 654, 654, 835, 835, 893, 893, 905, 905, 934, 934, 991, 991, 1008, 1008, 1038, 1038], "A": [81, 81, 89, 89, 90, 90, 103, 103, 115, 115, 117, 117, 135, 135, 144, 144, 147, 147, 156, 156, 182, 182, 193, 193, 195, 195, 230, 230, 234, 234, 248, 248, 262, 262, 312, 312, 335, 335, 341, 341, 444, 444, 451, 451, 464, 464, 475, 475, 478, 478, 506, 506, 563, 563, 594, 594, 655, 655, 842, 842, 893, 893, 896, 896, 940, 940, 994, 994, 1015, 1015, 1027, 1027]}, "dispersion_cm-1": {"(ζ, 0, 0)": {"ζ = 0": [0, 0, 0, 74, 85, 86, 103, 115, 122, 123, 129, 129, 135, 143, 148, 154, 155, 158, 173, 178, 183, 186, 197, 198, 204, 208, 225, 231, 247, 251, 258, 264, 268, 274, 303, 314, 316, 330, 334, 354, 414, 443, 443, 444, 464, 465, 471, 474, 478, 510, 527, 527, 569, 570, 588, 593, 647, 663, 828, 840, 897, 898, 900, 900, 940, 971, 977, 989, 998, 1001, 1008, 1026], "ζ = 1/4*": [33, 38, 61, 76, 81, 86, 104, 107, 117, 124, 130, 132, 133, 135, 147, 152, 153, 161, 170, 174, 178, 185, 197, 202, 211, 213, 226, 230, 249, 252, 255, 258, 262, 275, 309, 315, 319, 327, 328, 348, 419, 437, 446, 449, 464, 468, 471, 472, 482, 509, 522, 526, 567, 568, 591, 595, 650, 661, 831, 839, 895, 897, 899, 901, 942, 959, 987, 990, 998, 1000, 1011, 1023], "ζ = 1/2": [60, 60, 67, 67, 93, 93, 107, 107, 112, 112, 128, 128, 140, 140, 143, 143, 161, 161, 167, 167, 173, 173, 203, 203, 223, 223, 228, 228, 242, 242, 258, 258, 264, 264, 317, 317, 320, 320, 334, 334, 430, 430, 449, 449, 463, 463, 473, 473, 497, 497, 522, 522, 566, 566, 595, 595, 655, 655, 836, 836, 894, 894, 901, 901, 949, 949, 992, 992, 998, 998, 1017, 1017]}, "(ζ, ζ, 0)": {"ζ = 0": [0, 0, 0, 74, 85, 86, 103, 115, 122, 123, 129, 129, 135, 143, 148, 154, 155, 158, 173, 178, 183, 186, 197, 198, 204, 208, 225, 231, 247, 251, 258, 264, 268, 274, 303, 314, 316, 330, 334, 354, 414, 443, 443, 444, 464, 465, 471, 474, 478, 510, 527, 527, 569, 570, 588, 593, 647, 663, 828, 840, 897, 898, 900, 900, 940, 971, 977, 989, 998, 1001, 1008, 1026], "ζ = 1/4*": [45, 48, 77, 82, 84, 93, 100, 102, 118, 121, 123, 129, 133, 137, 139, 149, 153, 162, 169, 171, 175, 188, 202, 204, 210, 217, 223, 231, 235, 256, 256, 258, 262, 269, 313, 314, 321, 324, 330, 357, 424, 438, 448, 454, 454, 466, 467, 472, 479, 501, 521, 527, 566, 567, 594, 596, 652, 661, 834, 841, 895, 897, 897, 899, 943, 954, 991, 991, 997, 1000, 1012, 1022], "ζ = 1/2": [77, 77, 82, 82, 92, 92, 93, 93, 112, 112, 128, 128, 129, 129, 143, 143, 152, 152, 170, 170, 190, 190, 205, 205, 216, 216, 224, 224, 234, 234, 260, 260, 261, 261, 312, 312, 318, 318, 359, 359, 440, 440, 445, 445, 465, 465, 470, 470, 471, 471, 526, 526, 565, 565, 598, 598, 658, 658, 841, 841, 895, 895, 896, 896, 944, 944, 995, 995, 996, 996, 1018, 1018]}, "(0, 0, ζ)": {"ζ = 0": [0, 0, 0, 74, 85, 85, 103, 115, 122, 122, 129, 129, 129, 143, 143, 154, 155, 158, 173, 182, 183, 183, 197, 197, 204, 208, 208, 247, 251, 258, 258, 262, 268, 291, 303, 314, 314, 330, 330, 355, 414, 443, 443, 443, 444, 469, 471, 474, 474, 478, 527, 527, 569, 569, 593, 612, 647, 666, 828, 828, 898, 899, 900, 900, 900, 971, 971, 977, 1001, 1008, 1008, 1072], "ζ = 1/4": [51, 51, 76, 91, 92, 92, 92, 112, 117, 117, 123, 123, 136, 141, 141, 144, 147, 158, 159, 166, 167, 167, 184, 184, 211, 211, 223, 233, 248, 258, 258, 258, 271, 274, 313, 316, 316, 338, 338, 347, 419, 440, 443, 446, 446, 466, 475, 475, 478, 481, 520, 520, 566, 566, 594, 607, 650, 663, 828, 828, 899, 900, 900, 901, 902, 968, 979, 979, 1008, 1008, 1008, 1071], "ζ = 1/2": [79, 81, 82, 82, 95, 95, 107, 107, 107, 113, 113, 125, 131, 132, 135, 135, 136, 151, 153, 153, 167, 175, 179, 179, 211, 211, 228, 236, 244, 246, 251, 259, 259, 272, 318, 318, 330, 330, 345, 345, 424, 438, 442, 448, 448, 465, 478, 478, 483, 485, 512, 512, 563, 563, 597, 600, 655, 656, 829, 829, 899, 899, 899, 902, 908, 958, 986, 986, 1008, 1008, 1016, 1069]}}, "density_of_states": {"bin_width_cm-1": 100, "percent_of_modes": [9, 25, 14, 8, 14, 8, 3, 0, 7, 7, 5]}, "mean_frequency_cm-1": 415, "mean_frequency_by_element_cm-1": {"Sr": 133, "Zn": 196, "Si": 590, "O": 478}, "debye_temperature_of_the_mean_frequency_K": 797, "widest_gap_cm-1": 162, "branch_groups": [{"branches": 34, "range_cm-1": [0, 291], "kinetic_energy_percent": {"O": 41, "Sr": 35, "Zn": 15}}, {"branches": 6, "range_cm-1": [303, 359], "kinetic_energy_percent": {"O": 82, "Si": 12}}, {"branches": 12, "range_cm-1": [414, 527], "kinetic_energy_percent": {"O": 79, "Si": 17}}, {"branches": 2, "range_cm-1": [562, 570], "kinetic_energy_percent": {"O": 84, "Si": 13}}, {"branches": 2, "range_cm-1": [588, 612], "kinetic_energy_percent": {"O": 78, "Si": 20}}, {"branches": 2, "range_cm-1": [647, 666], "kinetic_energy_percent": {"Si": 51, "O": 49}}, {"branches": 2, "range_cm-1": [828, 842], "kinetic_energy_percent": {"O": 86, "Si": 13}}, {"branches": 12, "range_cm-1": [893, 1072], "kinetic_energy_percent": {"O": 64, "Si": 35}}], "zero_point_energy_meV_per_atom": 77.3, "vibrational_free_energy_meV_per_atom": {"50 K": 77, "100 K": 75, "200 K": 66, "298 K": 49, "600 K": -37, "1000 K": -203}, "vibrational_entropy_J_per_K_mol_atoms": {"50 K": 1.5, "100 K": 5.4, "200 K": 13.2, "298 K": 19.7, "600 K": 33.8, "1000 K": 45.7}, "isochoric_heat_capacity_J_per_K_mol_atoms": {"50 K": 3.4, "100 K": 8.3, "200 K": 14.3, "298 K": 17.8, "600 K": 22.3, "1000 K": 23.9}, "isochoric_specific_heat_at_298_K_J_per_g_K": 0.521, "mean_on_site_force_constant_N_per_m": {"Sr": 111, "Zn": 201, "Si": 748, "O": 292}, "rms_displacement_along_one_axis_at_298_K_Å": {"Sr": 0.088, "Zn": 0.081, "Si": 0.071, "O": 0.094}, "rms_displacement_along_one_axis_at_0_K_Å": {"Sr": 0.041, "Zn": 0.042, "Si": 0.042, "O": 0.059}, "rms_displacement_by_axis_at_298_K_Å": {"Sr": {"c": 0.084, "perpendicular to c": 0.089}, "Zn": {"c": 0.091, "perpendicular to c": 0.076}, "Si": {"c": 0.068, "perpendicular to c": 0.072}, "O": {"c": 0.086, "perpendicular to c": 0.098}}}, "measured": ["Measured: highest zone-centre phonon 1007 cm⁻¹ (powder, FT-IR absorption in KBr discs)."], "ground_state": {"method": "r²SCAN", "program": "dft", "energy_above_hull_meV_per_atom": 0, "magnetic_order": "none"}, "notes_on_the_results": {"notes": ["The zone's boundary is listed only where a wave doubles the cell. The softest mode there has 45% of its kinetic energy on Sr, 30% on O, 15% on Zn and 10% on Si. O moves furthest."]}, "run_times": {"this_property": ["r²SCAN single point, 23 runs (24 atoms, 32 k-points): 20 to 24 s each on 4 vCPUs (AMD EPYC), summing to 8.6 min.", "r²SCAN single point, 70 runs (48 atoms, 16 k-points): 13 to 27 s each on 16 vCPUs (AMD EPYC), summing to 22 min.", "r²SCAN single point, 40 runs (96 atoms): from 16 s (2×2×2 k-mesh) to 69 s (8 k-points) on 16 vCPUs, summing to 24 min.", "r²SCAN DFPT permittivity and Born charges with their ground state (24 atoms, 24 k-points, further k-points of its own for the field's response): 17 s on 16 vCPUs (AMD EPYC).", "phonopy, phonon spectrum and thermal properties from given force constants (24 atoms): 6 s on 4 vCPUs (Intel Xeon).", "phonopy, phonon density of states from given force constants (24 atoms): 2 s on 4 vCPUs (Intel Xeon).", "phonopy, phonon dispersion from given force constants (24 atoms): 3 s on 4 vCPUs (Intel Xeon).", "Together these used 13 vCPU-hours."]}}